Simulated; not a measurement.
{"formula": "Fe7Ga", "space_group": "I4/mmm", "property": "Bader charges", "method": {"name": "r²SCAN, with Bader's analysis of the density", "program": "our DFT code", "known_error": "In our tests on over 100 crystals, our DFT code's and VASP's mean charges of an element differed by 0.01 e in the median, and by about 0.3 e at most, in perchlorates, where our DFT code's match a calculation with all the electrons."}, "notes": ["A Bader charge is not an oxidation state: in a salt it's usually smaller, and in an alloy it also counts how the atoms share the space.", "Our own script averages the atoms' charges, and gives any maximum of the density on a bond between two like atoms of a non-metal or metalloid to those atoms.", "Electrons between the atoms, as in an electride, count as an atom's unless the density has a maximum there.", "The remaining notes are on the crystal's structure and ground state.", "r²SCAN puts the magnetic metals Cr, Fe and Co too low in energy beside many of their compounds, so one that has been made can seem unstable, most of all where that element is among its competing phases.", "r²SCAN can give a metal moments that are too large, or that the real one lacks, and can choose the wrong order."], "structure": {"cell": {"a": 4.062, "c": 11.517}, "sites": [["Fe", "2a", 0, 0, 0], ["Fe", "4e", 0, 0, 0.2511], ["Fe", "8g", 0, 0.5, 0.1282], ["Ga", "2b", 0, 0, 0.5]], "relaxed_in": "r²SCAN", "starting_structure": "a calculated one from the Alexandria database"}, "values": {"mean_charges_e": {"Fe": 0.01, "Ga": -0.09}, "mean_basin_volumes_Å3": {"Fe": 11.7, "Ga": 13.0}}, "ground_state": {"method": "r²SCAN", "program": "our DFT code", "energy_above_hull_meV_per_atom": 3, "magnetic_order": "ferromagnetic"}, "run_times": {"this_property": ["Our DFT code, r²SCAN single point with Bader charges (8 atoms, 864 k-points, spin-polarised): 74 s on 4 vCPUs (AMD EPYC)."]}}